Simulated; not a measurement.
{"formula": "BaLa2In2S7", "space_group": "Pbam", "property": "the gap in a hybrid whose share of exact exchange follows the crystal's screening", "method": {"name": "a dielectric-dependent hybrid, starting from the crystal as relaxed in r²SCAN", "program": "dft", "run_in": "DD-r²SCANH with spin–orbit coupling", "in_general": "DD-r²SCANH is r²SCAN with a share 1/ε∞ of exact exchange at every range. Elements beyond Ni bring spin–orbit coupling, except beside some lanthanides. Zero-point motion, narrowing wide gaps by up to 1 eV, is omitted. Allowing for both, over 39 solids (Riemelmoser et al., 2026, Nat. Commun. 17, 8323) its mean error was 0.1 eV for gaps under 4.5 eV and 0.4 above. HSE06 rivals it only below 2 eV. The DFT code gives the permittivity and the levels, and our own scripts find the band edges among them.", "caveats": ["This hybrid has no fitted number, but its authors chose r²SCAN as its base by agreement with measured band gaps, and this crystal may have been among those compared."]}, "notes": ["The DFT code calculated the crystal as relaxed in r²SCAN, with no atom moved, in the dielectric-dependent hybrid DD-r²SCANH, which here is r²SCAN with 15.7% exact exchange at every range."], "structure": {"cell": {"a": 11.678, "b": 12.505, "c": 4.09}, "sites": [["Ba", "2a", 0, 0, 0], ["La", "4g", 0.1195, 0.3551, 0], ["In", "4h", 0.2087, 0.6212, 0.5], ["S", "2d", 0, 0.5, 0.5], ["S", "4g", 0.1402, 0.7141, 0], ["S", "4h", 0.0861, 0.1944, 0.5], ["S", "4h", 0.2136, 0.9373, 0.5]], "relaxed_in": "r²SCAN", "starting_structure": "a calculated one from the Open Quantum Materials Database"}, "values": {"band_gap_by_DD-r²SCANH_in_eV": 2.63, "excess_of_the_least_direct_gap_over_the_band_gap_by_DD-r²SCANH_in_eV": 0, "electronic_permittivity_by_r²SCAN": 6.36}, "notes_on_the_results": {"notes": ["That share is the inverse of the electronic permittivity, which by perturbation theory in r²SCAN is 6.36, the mean of the principal values 6.28, 6.38 and 6.42.", "Band gap in DD-r²SCANH, with spin–orbit coupling: 2.63 eV, direct, at Γ. Without the coupling the band gap is 2.64 eV. The change that the coupling makes was found on a coarser k-mesh."]}, "run_times": {"this_calculation": ["r²SCAN DFPT permittivity and Born charges with their ground state (24 atoms, 32 k-points, further k-points of its own for the field's response): 4.2 min on 16 vCPUs (Intel Xeon).", "r²SCAN-based global hybrid single point with band energies (24 atoms, 24 k-points, bands at 4 k-points): 2.5 min on 32 vCPUs (AMD EPYC).", "r²SCAN-based global hybrid single point with band energies (24 atoms, 6 k-points, bands at 6 k-points): 4.1 min on 16 vCPUs (Intel Xeon).", "r²SCAN+SOC single point with band energies (24 atoms, 12 k-points, with a search for the band edges over many further k-points): 42 s on 16 vCPUs (AMD EPYC).", "r²SCAN-based global hybrid+SOC single point (24 atoms, 6 k-points): 20 min on 16 vCPUs (AMD EPYC).", "Together these used 9.0 vCPU-hours."]}}